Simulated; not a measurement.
{"formula": "Fe5O8", "space_group": "C2/m", "property": "lattice thermal conductivity", "of": {"temperature_K": 300}, "method": {"name": "the phonons' Boltzmann equation with three-phonon, four-phonon and isotope scattering but none by spins, and wave-like tunnelling between branches, on forces from r²SCAN+U", "program": "The DFT code, phono3py 4.13 and FourPhonon 1.3, with our own scripts for the force constants", "known_error": "In our test of r²SCAN near 300 K on 44 crystals that are bonded in three dimensions, it lay typically 13% above single crystals' measured values and 50% above polycrystals', and one in ten was off by a factor of 2. None of those was a metal or a magnet, or held hydrogen."}, "notes": ["The conductivity is a mean over directions, for the perfect lattice as it is at 0 K, whether or not that survives to this temperature.", "The force constants were fitted to the forces in 108 randomly displaced supercells, with Born charges found by perturbation theory with PBEsol+U, on the crystal as relaxed in that, with a U of 3.5 eV on Fe.", "The forces are those of the ferrimagnetic state that was calculated, at 0 K. Heat that the spins carry is left out, and so is their scattering of phonons. That scattering would lower the lattice's part, above all where the spins are disordered. In our test at 300 K, MnF₂, MnO and MnTe, and NiO and Fe₂O₃ with a U, came out at 0.7 to 1.4 times their measured conductivities, but Cr₂O₃ at 3.4 times.", "The strongest bonds set the cubic forces' share, which says little of a loosely held atom.", "The carriers' medians are weighted by the heat that each mode carries, and that of the free path needn't be the product of the other two. These medians follow whichever modes still carry the heat, so more scattering can raise them.", "Branches are counted from the lowest at each wavevector.", "The phonons' mesh has 630 wavevectors, and a listed mode's share of the heat is that of all its equivalent wavevectors together. The modes nearest Γ also stand for the longer waves that the mesh misses, so their shares, and those of the lowest frequencies, depend on the mesh.", "Tunnelling between branches is in the conductivity, and is left out of the shares of the heat and of the medians.", "The grains' walls are taken to scatter every phonon. The values by axis within one grain have the bulk crystal's tunnelling.", "An element's sites are numbered in the order in which the structure lists them.", "The heat capacity and the diffusivity too are the vibrations' alone.", "Wavevectors q are in the reciprocal axes of the conventional cell.", "The remaining notes are on the crystal's structure and ground state.", "In our tests on oxides, the gap in r²SCAN with a U missed measured ones by 0.5 eV on average, and was about as often too wide as too narrow.", "r²SCAN+U can choose the wrong magnetic order, or give one to a crystal that really has none."], "caution": "The crystal's structure or ground state is in some doubt; see the notes after the results.", "values": {"conductivity_W_per_m_K": 6.6, "conductivity_by_axis_W_per_m_K": {"a": 5.2, "b": 7.0, "c": 7.4}, "principal_conductivities_W_per_m_K": [5.1, 7.0, 7.6], "isotopically_pure_conductivity_W_per_m_K": 6.6, "conductivity_in_100_nm_grains_W_per_m_K": 4.6, "conductivity_by_axis_within_one_100_nm_grain_W_per_m_K": {"a": 3.3, "b": 5.0, "c": 5.4}, "frequency_below_which_heat_is_carried_in_100_nm_grains_cm-1": {"50%": 91, "90%": 265}, "percent_of_heat_by_the_lowest_three_branches_in_100_nm_grains": 67, "lattice_thermal_diffusivity_mm2_per_s": 2.2, "isochoric_heat_capacity_MJ_per_m3_K": 2.94, "heat_carriers": {"median_free_path_nm": 27, "median_speed_km_per_s": 3.5, "median_lifetime_ps": 6.9, "percent_of_heat_capacity_that_carries_half_the_heat": 0.75}, "frequency_below_which_heat_is_carried_cm-1": {"50%": 74, "90%": 221}, "percent_of_heat_by_frequency_cm-1": {"0 to 50": 25, "50 to 100": 43, "100 to 150": 13, "150 to 200": 6, "200 to 250": 5, "250 to 300": 2, "300 to 350": 1, "over 350": 4}, "percent_of_heat_by_branch": {"1": 22, "2": 30, "3": 25, "4": 4, "5": 2, "6": 2, "7 to 39": 16}, "modes_that_carry_the_most_heat": [{"branch": 3, "at": "q = (0, 1/7, 0)", "equivalent_wavevectors": 2, "frequency_cm-1": 65, "speed_km_per_s": 7.8, "lifetime_ps": 33, "percent_of_heat": 6.4}, {"branch": 2, "at": "q = (1/5, 0, −1/9)", "equivalent_wavevectors": 2, "frequency_cm-1": 35, "speed_km_per_s": 4.0, "lifetime_ps": 89, "percent_of_heat": 3.6}, {"branch": 3, "at": "q = (1/5, 1/7, 0)", "equivalent_wavevectors": 4, "frequency_cm-1": 74, "speed_km_per_s": 7.0, "lifetime_ps": 11, "percent_of_heat": 2.7}, {"branch": 1, "at": "q = (0, 0, 1/9)", "equivalent_wavevectors": 2, "frequency_cm-1": 25, "speed_km_per_s": 3.7, "lifetime_ps": 60, "percent_of_heat": 2.4}, {"branch": 3, "at": "q = (1/5, 0, 0)", "equivalent_wavevectors": 2, "frequency_cm-1": 46, "speed_km_per_s": 6.7, "lifetime_ps": 20, "percent_of_heat": 2.3}, {"branch": 2, "at": "q = (1/5, 0, 1/9)", "equivalent_wavevectors": 2, "frequency_cm-1": 42, "speed_km_per_s": 4.0, "lifetime_ps": 58, "percent_of_heat": 2.0}, {"branch": 3, "at": "q = (0, 0, 1/9)", "equivalent_wavevectors": 2, "frequency_cm-1": 52, "speed_km_per_s": 6.9, "lifetime_ps": 15, "percent_of_heat": 2.0}, {"branch": 2, "at": "q = (1/5, 1/7, −1/9)", "equivalent_wavevectors": 4, "frequency_cm-1": 47, "speed_km_per_s": 3.7, "lifetime_ps": 28, "percent_of_heat": 1.8}], "heat_capacity_weighted_anharmonic_linewidth_percent_of_frequency": 2.5, "cubic_forces_at_classical_thermal_displacements_percent_of_harmonic": 16, "four_phonon_percent_of_heat_carrying_phonons_scattering": 6, "tunnelling_percent_of_conductivity": 8}, "structure": {"cell": {"a": 9.654, "b": 5.815, "c": 5.033, "beta": 96.66}, "sites": [["Fe", "2a", 0, 0, 0], ["Fe", "4h", 0, 0.2582, 0.5], ["Fe", "4i", 0.2924, 0, 0.9339], ["O", "4i", 0.0996, 0, 0.3271], ["O", "4i", 0.3918, 0, 0.6438], ["O", "8j", 0.1285, 0.2293, 0.8576]], "relaxed_in": "r²SCAN+U (U = 2.5 eV on Fe)", "starting_structure": "a guess, made by putting other elements into another crystal's structure, and relaxing or resizing it with learned potentials"}, "ground_state": {"method": "r²SCAN+U", "program": "dft", "energy_above_hull_meV_per_atom": 83, "magnetic_order": "ferrimagnetic"}, "notes_on_the_results": {"notes": ["The direction of the lowest principal value lies 11° from a.", "The conductivity would be 6% higher without four-phonon scattering, and 1% lower in the relaxation-time approximation.", "Our own correction for the longest sound waves, which phono3py's mesh samples poorly, gives 14% of the conductivity.", "Tunnelling isn't calculated again for the mean values without four-phonon scattering, with one isotope of each element and in grains, but is held at 0.52 W/(m K).", "By the fitted force constants, the lowest optical mode at Γ is 124 cm⁻¹, with 87% of its kinetic energy on Fe (84% on Fe2) and 13% on O (11% on O3); and the lowest mode of the waves that double the cell, at the zone-boundary point q = (1, 0, 0), is 60 cm⁻¹, moving the atoms mostly along c, with 71% of its kinetic energy on Fe (31% on Fe2 and 26% on Fe3) and 29% on O (13% on O1).", "A separate calculation of its harmonic spectrum, by frozen waves, found no imaginary mode at its own wavevectors.", "The remaining notes are on the crystal's structure and ground state.", "The crystal's relaxation moved far from the starting structure.", "Another structure of this formula, one from the Materials Project in space group P4_332, lies 8 meV per atom below the crystal."]}, "run_times": {"this_property": ["Drawing of randomly displaced supercells: 2 s on 4 vCPUs (AMD EPYC).", "r²SCAN+U single point, 112 runs (spin-polarised): from 57 s (39 atoms, 45 k-points) to 4.3 min (65 atoms, 72 k-points) on 16 vCPUs (AMD EPYC), summing to 3.4 h.", "PBEsol+U single point, 12 runs (13 atoms, spin-polarised): from 7 s to 14 s (both of those: 64 k-points) on 4 vCPUs (AMD EPYC), summing to 2.0 min.", "PBEsol+U single point, 2 runs (13 atoms, spin-polarised): 13 s (384 k-points) and 15 s (288 k-points) on 16 vCPUs (AMD EPYC).", "PBEsol+U search for the lowest filling of the orbitals, 2 runs (13 atoms, 3×3×3 k-mesh, spin-polarised, light settings): 6 to 7 s each on 4 vCPUs (AMD EPYC).", "PBEsol+U relaxation (13 atoms, 126 k-points, spin-polarised, 6 steps): 14 s on 16 vCPUs (AMD EPYC).", "PBEsol+U single point with band energies, 3 runs (13 atoms, 288 k-points, spin-polarised): from 12 s (bands at 36 k-points) to 21 s (bands at 258 k-points) on 16 vCPUs (AMD EPYC), summing to 46 s.", "PBEsol+U DFPT permittivity and Born charges with their ground state (13 atoms, 288 k-points, 1,152-point k-mesh for the field's response in a reduced basis, spin-polarised): 16 min on 32 vCPUs (AMD EPYC).", "phono3py and FourPhonon, phonon Boltzmann transport with three-phonon scattering and randomly sampled four-phonon processes, after a fit of force constants to given forces (13 atoms, 630 three-phonon q-points): 7.0 min on 16 vCPUs (AMD EPYC).", "Together these used 65 vCPU-hours."]}}